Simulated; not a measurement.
{"formula": "Ca2LaAg3", "space_group": "P4/mmm", "property": "plasma frequency and Fermi velocity", "method": {"name": "r²SCAN", "program": "The DFT code and BoltzTraP2 26.3.1", "known_error": "In our tests on 28 metals, its plasma frequencies missed the measured ones by 13% in the median and were mostly too high, most of all in the magnets Fe and FeSn, at 1.7 and 2.6 times the measured."}, "notes": ["BoltzTraP2 interpolated the bands from 819 irreducible k-points. The sums over the Fermi surface are at 300 K, without spin–orbit coupling. The plasma frequency is Drude's, unscreened. All electrons are taken to have one mean free path λ, which isn't calculated. Correlations that make electrons heavier are left out."], "values": {"plasma_frequency_eV": 4.55, "rms_fermi_velocity_1e5_m_per_s": 4.99, "resistivity_times_mean_free_path_1e-16_ohm_m2": 13.2, "lowest_plasma_frequency_eV": 3.9, "highest_plasma_frequency_eV": 4.84, "resistivity_times_mean_free_path_along_best_axis_1e-16_ohm_m2": 12.0, "resistivity_times_mean_free_path_along_worst_axis_1e-16_ohm_m2": 16.6}, "structure": {"cell": {"a": 3.72, "c": 11.255}, "sites": [["Ca", "2g", 0, 0, 0.3371], ["La", "1a", 0, 0, 0], ["Ag", "1d", 0.5, 0.5, 0.5], ["Ag", "2h", 0.5, 0.5, 0.1733]], "relaxed_in": "r²SCAN", "starting_structure": "a calculated one from the Alexandria database"}, "ground_state": {"method": "r²SCAN", "program": "dft", "energy_above_hull_meV_per_atom": 28, "magnetic_order": "none"}, "notes_on_the_results": {"notes": ["The plasma frequency is 4.84 eV in the ab plane and 3.90 along c, with a root mean square of 4.55. On their own k-mesh, these sums have 0.83 states per eV and atom at the Fermi level.", "The resistivity times λ is 12.0 × 10⁻¹⁶ Ω m² in the ab plane and 16.6 along c, with a harmonic mean of 13.2."]}, "run_times": {"this_property": ["r²SCAN single point with band energies, 2 runs (6 atoms, 288 k-points): 12 s (bands at 60 k-points) and 18 s (bands at 140 k-points) on 4 vCPUs (AMD EPYC).", "r²SCAN single point with band energies, 5 runs (6 atoms, 288 k-points): from 9 s (bands at 330 k-points) to 16 s (bands at 320 k-points) on 16 vCPUs (AMD EPYC), summing to 71 s.", "BoltzTraP2, band interpolation and Boltzmann transport, 4 runs (6 atoms, 6 bands): from 5 s (60 irreducible k-points) to 9 s (819 irreducible k-points) on 4 vCPUs (AMD EPYC), summing to 25 s.", "Together these used 23 vCPU-minutes."]}}